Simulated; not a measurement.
{"material": "amorphous La₀.₉Sc₀.₁O₁.₅ on GaN", "family": "amorphous insulators on GaN and silicon carbide", "design": {"channel": "GaN", "host": "La", "guest": "Sc", "share": 0.1, "nitrogen": 0}, "what": "one cell of amorphous La₀.₉Sc₀.₁O₁.₅", "formula": "La34Sc4O57", "method": "Quenched from the melt with the learned potential PET-MAD, which also gave the vibrations, and relaxed with its cell in r²SCAN (our DFT code). The gap with vibrations is from one snapshot, so its difference from the gap at rest is noisy. A gap is at Γ. It passes over one filled level for every 20 anions, and up to as many empty ones that are spread over fewer than ten atoms. The optical permittivity is from r²SCAN in VASP.", "check_against_measurements": {"summary": "Barriers for holes were compared with 18 photoemission values from three groups, mostly of simple oxides on GaN. A change of insulator within one group's values was 0.63 eV off, against 1.03 eV for predicting no change, but among the metal oxides alone it was hardly better than predicting no change. Barriers for electrons failed the same check (1.6 eV off, no better than no change), and oxynitrides, the interface's own dipole and the other properties are unchecked.", "properties": {"barrier for holes": {"bar": "missed, with an error in a change of 0.63 eV, where 0.5 was allowed and predicting no change gives 1.03", "least_change_taken_as_resolved": "0.65 eV"}}, "failed": {"barrier for electrons": "an error in a change of 1.63 eV, against a bar of 0.50 and 1.60 for predicting no change"}}, "known_limit": "Against 12 measured cases on GaN and SiC, ten of this method's conduction edges were within about 0.8 eV, as often high as low. MgO's was about 3 eV too low, and that of an oxide of Al and Ti 1.5 eV too high. So a change in the barrier for electrons between insulators was no better than predicting none.", "caveats": ["By our own rule, a cell is partly crystallised if its cations' strongest Bragg peak is over half a perfect crystal's. Glassy ones have 0.15 to 0.4 of it, and some lie between.", "The hybrid's gaps of these glasses can miss those of real films by about 2 eV either way. Silica's is 9.9 eV against a measured 8.9 (Afanas'ev and Stesmans, 2000), and MgO's barriers on GaN are 2.3 eV for holes and 0.1 for electrons, against a measured 1.2 and 2.8 (Supardan and colleagues, 2019)."], "quench_ps": 13.8, "partly_crystallised": false, "density_g_cm3": 5.758, "optical_permittivity_zz": 4.172, "gap_ev": {"r2scan": 3.357, "hse06": 4.306, "dielectric_dependent_pbe0": 4.962, "dielectric_dependent_pbe0_with_vibrations": 4.76}, "cations": {"La": {"anions_around": 6.294, "median_bond_angstrom": 2.461}, "Sc": {"anions_around": 5.25, "median_bond_angstrom": 2.054}}, "largest_force_left_ev_angstrom": 0.043, "structure_from_learned_potential": {"lattice_angstrom": [[11.839, 0.0, 0.0], [0.0, 11.839, 0.0], [0.0, 0.0, 11.839]], "sites_fractional": [["La", 0.8152, 0.8627, 0.3743], ["O", 0.6586, 0.3804, 0.0043], ["La", 0.13, 0.1103, 0.4115], ["La", 0.2378, 0.6018, 0.4863], ["O", 0.9548, 0.1174, 0.7761], ["La", 0.1441, 0.0962, 0.8467], ["La", 0.7731, 0.7566, 0.7542], ["O", 0.7146, 0.787, 0.5448], ["O", 0.6776, 0.7577, 0.2049], ["Sc", 0.9278, 0.2797, 0.8183], ["O", 0.2522, 0.6591, 0.2191], ["O", 0.1167, 0.9193, 0.7245], ["O", 0.4354, 0.6093, 0.0405], ["La", 0.5184, 0.4065, 0.4893], ["O", 0.3534, 0.3814, 0.8024], ["La", 0.7772, 0.0502, 0.8742], ["O", 0.1479, 0.1753, 0.0296], ["La", 0.4521, 0.1326, 0.3979], ["O", 0.7701, 0.2039, 0.1682], ["O", 0.1012, 0.028, 0.2288], ["O", 0.8796, 0.2064, 0.5131], ["La", 0.9708, 0.0156, 0.6185], ["O", 0.6858, 0.0126, 0.371], ["La", 0.5652, 0.2344, 0.1042], ["La", 0.7617, 0.5855, 0.2915], ["Sc", 0.7576, 0.2699, 0.6256], ["O", 0.6234, 0.068, 0.0072], ["La", 0.3901, 0.6003, 0.789], ["O", 0.2792, 0.2006, 0.3009], ["O", 0.4015, 0.1856, 0.9987], ["O", 0.1448, 0.1192, 0.6136], ["La", 0.2811, 0.0734, 0.14], ["O", 0.7947, 0.5802, 0.0988], ["O", 0.3466, 0.4533, 0.3936], ["La", 0.7019, 0.4466, 0.8242], ["O", 0.9422, 0.6933, 0.824], ["O", 0.4777, 0.906, 0.4939], ["O", 0.2931, 0.8868, 0.2203], ["Sc", 0.3494, 0.8575, 0.3769], ["La", 0.0919, 0.8139, 0.8832], ["O", 0.6186, 0.3808, 0.6585], ["O", 0.1255, 0.4918, 0.6204], ["La", 0.9559, 0.0863, 0.1087], ["O", 0.5753, 0.0448, 0.759], ["O", 0.982, 0.9446, 0.4273], ["La", 0.0972, 0.8368, 0.2846], ["O", 0.961, 0.9532, 0.9657], ["O", 0.9242, 0.7151, 0.2838], ["La", 0.6275, 0.9499, 0.1688], ["O", 0.0785, 0.7536, 0.0866], ["O", 0.8764, 0.39, 0.6669], ["O", 0.1046, 0.306, 0.8117], ["La", 0.0963, 0.5623, 0.1689], ["O", 0.4092, 0.5551, 0.5988], ["O", 0.2072, 0.7973, 0.4498], ["O", 0.4033, 0.7802, 0.6989], ["O", 0.8, 0.9459, 0.7028], ["La", 0.9759, 0.4065, 0.4871], ["O", 0.1112, 0.5, 0.3577], ["La", 0.0497, 0.5222, 0.8164], ["O", 0.8452, 0.407, 0.3258], ["O", 0.6301, 0.1816, 0.5399], ["O", 0.4937, 0.8481, 0.0383], ["O", 0.8806, 0.4345, 0.8913], ["La", 0.8433, 0.3762, 0.0775], ["La", 0.2957, 0.9415, 0.6334], ["O", 0.4067, 0.6986, 0.3879], ["La", 0.6124, 0.6842, 0.0166], ["La", 0.221, 0.3087, 0.6444], ["O", 0.7366, 0.8268, 0.934], ["La", 0.6384, 0.9865, 0.5821], ["O", 0.2569, 0.9402, 0.9589], ["La", 0.5283, 0.7082, 0.5359], ["La", 0.4888, 0.2304, 0.7372], ["O", 0.4001, 0.2557, 0.5663], ["O", 0.8416, 0.9369, 0.184], ["La", 0.8762, 0.7784, 0.0756], ["O", 0.897, 0.2155, 0.9724], ["O", 0.5927, 0.5577, 0.3879], ["O", 0.3341, 0.0922, 0.7629], ["O", 0.5627, 0.2864, 0.3167], ["O", 0.0884, 0.4647, 0.005], ["O", 0.4783, 0.0714, 0.215], ["La", 0.4173, 0.5606, 0.241], ["O", 0.2652, 0.4248, 0.1685], ["O", 0.747, 0.2326, 0.7863], ["O", 0.1312, 0.2986, 0.4559], ["La", 0.3078, 0.7674, 0.0597], ["La", 0.749, 0.2099, 0.3564], ["La", 0.4559, 0.9992, 0.9092], ["O", 0.2937, 0.014, 0.4439], ["Sc", 0.2288, 0.3629, 0.3231], ["O", 0.619, 0.6298, 0.8159], ["O", 0.2131, 0.6518, 0.864], ["La", 0.2457, 0.3442, 0.9817]]}, "structure_after_r2scan": {"lattice_angstrom": [[11.686, 0.145, 0.256], [0.145, 12.0, -0.123], [0.256, -0.123, 11.967]], "sites_fractional": [["La", 0.8034, 0.8597, 0.368], ["O", 0.657, 0.3852, 0.0141], ["La", 0.126, 0.113, 0.4197], ["La", 0.236, 0.6045, 0.4974], ["O", 0.9462, 0.1172, 0.7469], ["La", 0.1273, 0.0998, 0.8548], ["La", 0.7773, 0.7502, 0.7584], ["O", 0.7172, 0.7805, 0.5421], ["O", 0.6807, 0.7631, 0.2056], ["Sc", 0.9249, 0.2785, 0.8034], ["O", 0.2454, 0.6615, 0.2238], ["O", 0.1422, 0.9167, 0.7331], ["O", 0.4389, 0.613, 0.0544], ["La", 0.5195, 0.4034, 0.4857], ["O", 0.3586, 0.3842, 0.8078], ["La", 0.792, 0.0517, 0.8738], ["O", 0.1471, 0.1776, 0.0378], ["La", 0.4545, 0.1221, 0.3975], ["O", 0.7861, 0.2116, 0.1643], ["O", 0.0951, 0.0336, 0.2354], ["O", 0.8588, 0.2655, 0.4721], ["La", 0.9907, 0.9725, 0.6283], ["O", 0.6643, 0.0025, 0.3634], ["La", 0.572, 0.2373, 0.1066], ["La", 0.7649, 0.5892, 0.276], ["Sc", 0.755, 0.2707, 0.6195], ["O", 0.6259, 0.0711, 0.9993], ["La", 0.3936, 0.5955, 0.7845], ["O", 0.2786, 0.1995, 0.3095], ["O", 0.4031, 0.1958, 0.0093], ["O", 0.1421, 0.1113, 0.6118], ["La", 0.2794, 0.0771, 0.149], ["O", 0.7951, 0.5918, 0.0825], ["O", 0.347, 0.4478, 0.3976], ["La", 0.6919, 0.4364, 0.8307], ["O", 0.9554, 0.7012, 0.8207], ["O", 0.4762, 0.8994, 0.4982], ["O", 0.2939, 0.8881, 0.2303], ["Sc", 0.3406, 0.854, 0.3861], ["La", 0.1106, 0.8113, 0.8853], ["O", 0.6203, 0.3792, 0.6527], ["O", 0.1249, 0.4924, 0.6308], ["La", 0.9572, 0.0908, 0.1085], ["O", 0.5204, 0.0233, 0.732], ["O", 0.9581, 0.9565, 0.4352], ["La", 0.0927, 0.8417, 0.2848], ["O", 0.97, 0.9623, 0.9533], ["O", 0.9247, 0.7181, 0.2786], ["La", 0.624, 0.9465, 0.1571], ["O", 0.0824, 0.7621, 0.087], ["O", 0.879, 0.3795, 0.6675], ["O", 0.1, 0.3044, 0.8122], ["La", 0.0829, 0.558, 0.1859], ["O", 0.4125, 0.5495, 0.597], ["O", 0.1908, 0.798, 0.4494], ["O", 0.3954, 0.7698, 0.6923], ["O", 0.7992, 0.9358, 0.7078], ["La", 0.9722, 0.4215, 0.4877], ["O", 0.1192, 0.5062, 0.3738], ["La", 0.0522, 0.5211, 0.8261], ["O", 0.9059, 0.4526, 0.2615], ["O", 0.6449, 0.1656, 0.5432], ["O", 0.4941, 0.8518, 0.0356], ["O", 0.8759, 0.4331, 0.8823], ["La", 0.8613, 0.382, 0.0698], ["La", 0.3221, 0.9588, 0.6453], ["O", 0.4021, 0.6957, 0.3918], ["La", 0.616, 0.6825, 0.0163], ["La", 0.2153, 0.3003, 0.6456], ["O", 0.7407, 0.8249, 0.9352], ["La", 0.642, 0.9772, 0.5843], ["O", 0.2622, 0.9422, 0.9653], ["La", 0.5281, 0.7045, 0.5325], ["La", 0.4838, 0.2319, 0.7379], ["O", 0.403, 0.2478, 0.5676], ["O", 0.8428, 0.9424, 0.1809], ["La", 0.8812, 0.7812, 0.0706], ["O", 0.9098, 0.2063, 0.9556], ["O", 0.602, 0.5508, 0.3888], ["O", 0.3131, 0.124, 0.7799], ["O", 0.5708, 0.2738, 0.3208], ["O", 0.0711, 0.4579, 0.0188], ["O", 0.4783, 0.0733, 0.209], ["La", 0.4073, 0.5574, 0.2423], ["O", 0.2608, 0.4205, 0.1751], ["O", 0.7341, 0.2286, 0.7835], ["O", 0.1236, 0.3015, 0.4638], ["La", 0.3094, 0.7684, 0.0697], ["La", 0.7474, 0.1819, 0.3494], ["La", 0.4495, 0.0098, 0.9181], ["O", 0.2939, 0.0121, 0.4486], ["Sc", 0.2279, 0.3627, 0.331], ["O", 0.6226, 0.6266, 0.819], ["O", 0.2166, 0.6414, 0.8715], ["La", 0.2461, 0.3401, 0.9864]]}, "run_times": ["r²SCAN and HSE06 on the channel's crystal in our DFT code (4 atoms): 11 s on 16 vCPUs (Intel Xeon).", "melt, quench and vibrations of the glass with PET-MAD, 6 runs (95 atoms): 1,626 to 1,825 s each on 4 vCPUs (AMD EPYC).", "r²SCAN relaxation of the glass in our DFT code, 6 runs (95 atoms): 167 to 710 s each on 16 vCPUs (AMD EPYC, Intel Xeon).", "levels of the glass in our DFT code, once with HSE06 and twice with dielectric-dependent PBE0, 6 runs (95 atoms): 281 to 521 s each on 16 vCPUs (AMD EPYC).", "melt and quench of the insulator on the channel with PET-MAD, 10 runs (277 atoms): 758 to 1,198 s each on 16 vCPUs (AMD EPYC, Intel Xeon).", "r²SCAN relaxation of the stack in our DFT code, 10 runs (367 atoms): 525 to 1,935 s each on 16 vCPUs (Intel Xeon)."]}